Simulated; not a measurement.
{"formula": "NdTe3", "space_group": "Cmcm", "property": "electric field gradients and quadrupole couplings", "method": {"name": "r²SCAN+rVV10", "program": "our DFT code", "known_error": "In our tests on 74 crystals, 83 quadrupole couplings of various elements lay typically 10% from the measured ones, and within 25% four times in five, though small ones can be far off."}, "notes": ["The gradients are for atoms at rest. Vzz is the tensor's principal value of largest size. A site's number counts its element's sites in the structure's order.", "Spin–orbit coupling is left out, which can move the gradients at and beside Te. In our tests it moved some heavy elements' by next to nothing, and Bi's in Bi₂Se₃ by over half.", "In our tests on five metals of lanthanides with 4f in the core, each relaxed in both codes, our DFT code's and VASP's gradients at atoms other than the lanthanide and Pt differed by up to a quarter, and small ones and their asymmetries by more.", "The remaining notes are on the crystal's structure and ground state.", "Nd is calculated as trivalent, with its 4f electrons held in the core, so their moment and levels are left out. Its PAW file is pslibrary's, regenerated with an added f projector that was set by agreement with VASP.", "The ground state's values with spin–orbit coupling are our DFT code's without it, plus the changes that VASP finds in r²SCAN, since our DFT code can't add it with our PAW files that hold 4f electrons in the core."], "structure": {"cell": {"a": 4.336, "b": 26.269, "c": 4.4}, "sites": [["Nd", "4c", 0, 0.169, 0.25], ["Te", "4c", 0, 0.2946, 0.25], ["Te", "4c", 0, 0.5713, 0.25], ["Te", "4c", 0, 0.9285, 0.25]], "relaxed_in": "r²SCAN+rVV10", "starting_structure": "a measured one from the Crystallography Open Database"}, "values": {"sites": {"Nd": {"Vzz_1e21_V_per_m2": null}, "Te1": {"Vzz_1e21_V_per_m2": -5.63, "asymmetry": 0.21, "Vzz_axis": "along b (towards a neighbouring Nd)"}, "Te2": {"Vzz_1e21_V_per_m2": -60.5, "asymmetry": 0.11, "Vzz_axis": "along b"}, "Te3": {"Vzz_1e21_V_per_m2": -60.8, "asymmetry": 0.03, "Vzz_axis": "along b"}}}, "ground_state": {"method": "r²SCAN+rVV10", "program": "our DFT code", "energy_above_hull_meV_per_atom": 0, "magnetic_order_without_4f_moments": "none"}, "notes_on_the_results": {"notes": ["In 10²¹ V/m², Vzz comes out as +0.99 (asymmetry 0.21) at Nd. That isn't given as a value, since the 4f electrons are frozen as a round shell, which leaves out their own gradient.", "By Löwdin's projections, Te1's p orbital along the axis of Vzz holds 1.56 electrons, and the two across it 1.51 each on average; Te2's p orbital along the axis of Vzz holds 1.68 electrons, and the two across it 1.22 each on average; Te3's p orbital along the axis of Vzz holds 1.69 electrons, and the two across it 1.22 each on average. These counts move charge from anions to cations, so they compare only between sites with like neighbours, and to about 0.03 electron. In our tests such counts followed large changes of a gradient, but not always those of about 10%."]}, "run_times": {"this_property": ["Our DFT code, r²SCAN+rVV10 single point with electric field gradients, 2 runs (8 atoms): 14 s (720 k-points) and 24 s (1,600 k-points) on 16 vCPUs (AMD EPYC).", "Our DFT code, r²SCAN+rVV10 single point (8 atoms, 480 k-points): 16 s on 16 vCPUs (AMD EPYC).", "Together these used 14 vCPU-minutes."]}}